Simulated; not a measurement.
{"formula": "ZnBeGe2N4", "space_group": "I-4", "property": "point defect", "of": {"defect": "Li on Be's site"}, "method": {"name": "HSE06 supercell at one k-point, with the atoms held where r²SCAN left them after a search in PBEsol, and corrected for its size", "program": "VASP 6.6.1, with our DFT code for the band gap and the permittivities, and pydefect 0.10.1 for the correction", "known_error": "Only two deep acceptors' levels were checked, which were 0.06 and 0.13 eV deeper than measured; it binds localised holes less deeply than our study in r²SCAN, by up to 2 eV in the widest gaps."}, "notes": ["Charges from +1 to −1 were calculated, in a supercell of 80 atoms whose images lie 9.7 Å apart. There, at one mean-value k-point, away from Γ, VASP relaxed eight defect structures with PBEsol, and then, with r²SCAN, the best at each charge that the defect held. A relaxation stops, often at its first step in the second functional, once it is predicted to gain under 4 meV more in the first or 8 meV in the second, and that gain is counted. One that runs out of steps may have up to 50 meV left. The size correction (after Kumagai and Oba) uses a static permittivity of 9.7 to 9.8 by axis.", "Only the nearest neighbours are listed, so longer bonds may be left out.", "The remaining notes are on the crystal's structure and ground state.", "The gap in r²SCAN is typically 20 to 30% too narrow, by our tests."], "caution": "Some of these results are doubtful; see the notes after them.", "values": {"host_band_gap_eV": 3.83, "stable_charges": [0, -1], "further_charges_may_be_stable": true, "transition_levels": [{"charges": "0/-1", "above_valence_band_eV": null, "below_conduction_band_eV": null}]}, "structure": {"cell": {"a": 4.352, "c": 8.648}, "sites": [["Zn", "2a", 0, 0, 0], ["Be", "2c", 0, 0.5, 0.25], ["Ge", "2b", 0, 0, 0.5], ["Ge", "2d", 0, 0.5, 0.75], ["N", "8g", 0.2286, 0.2429, 0.3658]], "relaxed_in": "r²SCAN", "starting_structure": "a calculated one from the Open Quantum Materials Database"}, "ground_state": {"method": "r²SCAN", "program": "our DFT code", "energy_above_hull_meV_per_atom": 38, "magnetic_order": "none"}, "notes_on_the_results": {"notes": ["VASP then ran HSE06 on three of the defect's structures and on the perfect cell, with the atoms held. Those are the states that were stable in r²SCAN or might become so, and the hybrid hasn't tested any other charge. The valence-band top is the perfect cell's highest level, moved by r²SCAN's step from its k-point to the true top, and the gap of 3.8 eV is HSE06's by our DFT code.", "A carrier is widely spread in the hybrid. In so small a cell its exchange with itself and the size correction then make its level too deep, so that isn't settled. In our tests such acceptors came out 0.15 to 0.35 eV deeper than measured.", "As the Fermi level rises through the gap, the defect's charge goes from 0 to −1. (0/−1) isn't settled, and came out 0.44 eV above the valence-band top and 3.39 eV below the conduction-band bottom. No positive state was found to be stable in the gap (but no starting structure put a second hole into the first one's distortion).", "Counting from the valence-band top, the study from r²SCAN's energies, in the same gap, has (0/−1) at 0.64 eV. That study's energy at a charge of 0 isn't plain r²SCAN's, whose self-interaction tends to spread a carrier. The trapped hole's energy is taken from its orbital, as calculated in the same structure without that carrier.", "At a charge of −1, it has 4 N at 1.97 Å, where Be had 4 N at 1.80 Å. At a charge of 0, with one unpaired electron and 47% of the atoms' spin on two N, it has 4 N at 1.94 to 2.08 Å, where Be had 4 N at 1.80 Å.", "At a charge of 0 a carrier has a wide orbital, which in so small a cell gains up to 0.16 eV too much by exchange with itself, so it may be bound that much less. With self-interaction taken out, the study in r²SCAN traps a hole 0.64 eV from the valence-band top, at a charge of 0. Methods can differ by half an eV or more on such a carrier, even on one structure.", "HSE06 often makes so wide a gap too narrow, by a few tenths of an eV or, in the widest, by over 2 eV, so levels may lie further from one edge or both than is given, and one just inside the true gap may be missed."]}, "run_times": {"this_property": ["Our DFT code, r²SCAN single point (8 atoms, 128 k-points): 4 s on 4 vCPUs (AMD EPYC 9R45).", "Our DFT code, HSE06 single point (8 atoms, 128 k-points): 15 s on 16 vCPUs (AMD EPYC).", "Our DFT code, r²SCAN single point with band energies (8 atoms, 245 k-points, bands at 4 k-points): 8 s on 4 vCPUs (AMD EPYC).", "Our DFT code, r²SCAN DFPT Γ-point phonons, permittivity and Born charges with their ground state (8 atoms, 6×6×6 k-mesh, further k-points of its own for the field's response): 18 s on 16 vCPUs (AMD EPYC).", "pydefect, finite-size charge corrections, 12 runs: 2 to 4 s each on 4 vCPUs (AMD EPYC), summing to 26 s.", "Its runs, timed or not, include those on the perfect crystal, and the semilocal search for the defect's structures."]}}